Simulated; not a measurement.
{"formula": "Zr6RhSn2", "space_group": "P-62m", "property": "Bader charges", "method": {"name": "r²SCAN, with Bader's analysis of the density", "program": "our DFT code", "known_error": "In our tests on over 100 crystals, our DFT code's and VASP's mean charges of an element differed by 0.01 e in the median, and by about 0.3 e at most, in perchlorates, where our DFT code's match a calculation with all the electrons."}, "notes": ["Sites are numbered by element in the order of the structure's list, and are given only where an element's atoms differ by 0.05 e or more.", "A Bader charge is not an oxidation state: in a salt it's usually smaller, and in an alloy it also counts how the atoms share the space.", "Our own script averages the atoms' charges, and gives any maximum of the density on a bond between two like atoms of a non-metal or metalloid to those atoms.", "Electrons between the atoms, as in an electride, count as an atom's unless the density has a maximum there.", "The values leave out spin–orbit coupling."], "values": {"mean_charges_e": {"Zr": 1.0, "Rh": -2.46, "Sn": -1.76}, "charges_of_unlike_sites_e": {"Zr1": 0.93, "Zr2": 1.06}, "mean_basin_volumes_Å3": {"Zr": 18.3, "Rh": 26.6, "Sn": 30.4}}, "structure": {"cell": {"a": 8.055, "c": 3.512}, "sites": [["Zr", "3f", 0.4002, 0, 0], ["Zr", "3g", 0.7498, 0, 0.5], ["Rh", "1a", 0, 0, 0], ["Sn", "2d", "1/3", "2/3", 0.5]], "relaxed_in": "r²SCAN", "starting_structure": "a calculated one from the Open Quantum Materials Database"}, "ground_state": {"method": "r²SCAN", "program": "our DFT code", "energy_above_hull_meV_per_atom": 0, "magnetic_order": "none"}, "run_times": {"this_property": ["Our DFT code, r²SCAN single point with Bader charges (9 atoms, 504 k-points): 31 s on 4 vCPUs (AMD EPYC)."]}}